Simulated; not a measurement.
{"material": "CuAl on InP(110)", "family": "metallic compounds on III–V and II–VI semiconductors", "design": {"semiconductor": "InP", "face": "(110)", "contact": "CuAl"}, "name": "CuAl on InP(110)", "semiconductor": "InP", "semiconductor_face": "(110)", "contact": "CuAl", "contact_structure": "relaxed from COD 9017528", "contact_space_group": "C2/m", "spin": "none, so any magnetic order is left out", "terminating_element": null, "segregated_element": null, "method": "Periodic cells of alternating semiconductor and contact, each with two interfaces and its own orientation of the contact, which takes the strain. The learned potential PET-MAD chose each cell's endings and arrangement. Our DFT code then relaxed all but the semiconductor's middle in r²SCAN (PAW, 480 eV). A barrier joins r²SCAN's Fermi level to the bulk's HSE06 band edges through the electrostatic potential in that middle, with spin–orbit coupling in the valence edge. It and the interface energy are means of the cell's two interfaces. The interface energy is against the bulk semiconductor and the strained contact, whose strain energy is the learned potential's, at the chemical potentials given, which are in the middle of any range that is left free, and against the pure element for any added atoms. That with no reservoir has each cell at the potentials that favour it least, of those that the two crystals allow. A relaxation has settled once its forces are under 0.12 eV/Å and the next step promises under 0.03 eV, or once they are under 0.35 eV/Å and two steps have gained under 0.03 eV.", "check_against_measurements": {"summary": "This method failed its comparison with measurements on such contacts. Against 47 published barriers of cleanly laid contacts on III–V crystals, nearly all pure metals and two on an antimony-covered face, it was 0.30 eV off (root mean square), and 0.19 eV too low on average. The difference between two contacts on one crystal was 0.22 eV off, which is worse than the 0.17 eV of predicting none, though the difference between two semiconductors under one metal did beat that. These compounds, the ordered alloys and interface energies are unchecked. So these values are this method's, and aren't known to be a real contact's.", "properties": {}}, "notes": ["every interface is clean and at 0 K; the search lets the outer 3 to 4 Å of each crystal mix, which for a reactive metal can take up most or all of the contact, as that may be only 11 Å thick", "the search is short and can miss the lowest arrangement, and the barriers have no image lowering or band bending", "the k-mesh is shifted to leave out the zone's centre, so states at a band's very edge aren't sampled; a negative barrier means that the Fermi level lies in the band, and its size is rough", "VASP supplied the band edges' small steps from the k-mesh to the true extrema, and the spin–orbit shift"], "caution": "Some of these results are doubtful; see the notes after them.", "electron_barrier_eV": 0.24, "hole_barrier_eV": 1.1, "hse06_band_gap_eV": 1.34, "interface_energy_J_per_m2": 0.99, "interface_energy_with_no_reservoir_J_per_m2": 1.15, "values_are": "means over the cells", "cells_without_a_result": 0, "barrier_standard_error_eV": 0.07, "barrier_standard_error_is": "from the 0.14 eV by which such a contact's cells usually scatter", "chemical_potentials_against_the_elements_eV": {"In": -0.38, "P": -0.38, "Cu": -0.24, "Al": -0.24}, "cells": [{"contact_face": "(20-1)", "contact_strains_percent": [2.7, -1.4], "area_angstrom2": 98.6, "formula": "Al48Cu60In48P48", "electron_barrier_eV": 0.26, "hole_barrier_eV": 1.08, "interface_energy_J_per_m2": 0.94, "k_mesh": [4, 2, 1], "largest_force_eV_per_angstrom": 0.023, "relaxation_settled": true, "thickest_mixed_layer_angstrom": 0.0, "contact_atoms": 108, "contact_atoms_over_3.6_angstrom_from_the_semiconductors": 68, "structure_from_the_learned_potential": {"lattice_angstrom": [[8.349, 0.0, 0.0], [0.0, 11.807, 0.0], [4.143, -4.685, 39.742]], "species": ["Cu", "Cu", "Cu", "Cu", "Cu", "Cu", "Cu", "Cu", "Al", "Al", "Al", "Al", "Al", "Al", "Al", "Al", "Cu", "Cu", "Cu", "Cu", "Cu", "Cu", "Cu", "Cu", "Cu", "Cu", "Cu", "Cu", "In", "In", "In", "In", "P", "P", "P", "P", "In", "P", "P", "In", "In", "In", "P", "P", "P", "P", "P", "P", "In", "In", "In", "In", "In", "In", "In", "In", "P", "P", "P", "P", "In", "In", "In", "In", "P", "P", "P", "P", "In", "In", "In", "In", "P", "P", "P", "P", "In", "In", "In", "In", "P", "P", "P", "P", "In", "In", "In", "In", "P", "P", "P", "P", "In", "In", "In", "In", "P", "P", "P", "P", "In", "In", "In", "In", "P", "P", "P", "P", "In", "P", "P", "In", "In", "In", "P", "P", "P", "P", "P", "P", "In", "In", "In", "In", "Cu", "Cu", "Cu", "Cu", "Cu", "Cu", "Cu", "Cu", "Al", "Al", "Al", "Al", "Cu", "Cu", "Cu", "Cu", "Al", "Al", "Al", "Al", "Cu", "Cu", "Cu", "Cu", "Cu", "Cu", "Cu", "Cu", "Al", "Al", "Al", "Al", "Al", "Al", "Al", "Al", "Al", "Al", "Al", "Al", "Cu", "Cu", "Cu", "Cu", "Cu", "Cu", "Cu", "Cu", "Al", "Al", "Al", "Al", "Cu", "Cu", "Cu", "Cu", "Al", "Al", "Al", "Al", "Cu", "Cu", "Cu", "Cu", "Cu", "Cu", "Cu", "Cu", "Al", "Al", "Al", "Al", "Al", "Al", "Al", "Al", "Al", "Al", "Al", "Al"], "cartesian_positions_angstrom": [[5.241, 3.328, -15.602], [3.13, 9.231, -15.602], [7.304, 9.231, -15.602], [1.067, 3.328, -15.602], [7.337, 1.727, -15.562], [3.162, 1.727, -15.562], [1.037, 7.631, -15.562], [5.212, 7.632, -15.561], [7.328, 4.062, -14.288], [5.263, 0.987, -14.3], [1.088, 0.987, -14.3], [3.153, 4.062, -14.287], [5.223, 9.965, -14.286], [7.288, 6.891, -14.301], [1.048, 9.965, -14.286], [3.114, 6.891, -14.301], [3.156, 11.364, -14.257], [7.331, 11.364, -14.257], [5.218, 5.461, -14.257], [1.044, 5.461, -14.256], [1.085, 3.275, -13.04], [5.259, 3.276, -13.04], [3.114, 9.179, -13.039], [7.289, 9.178, -13.039], [7.378, 1.84, -13.004], [3.204, 1.84, -13.003], [0.994, 7.743, -13.002], [5.168, 7.743, -13.001], [0.427, 5.519, -11.631], [4.603, 5.52, -11.63], [3.764, 11.422, -11.629], [7.939, 11.422, -11.629], [2.754, 7.478, -11.527], [6.928, 7.478, -11.526], [5.619, 1.571, -11.53], [1.444, 1.571, -11.53], [2.192, 8.826, -9.39], [0.083, 10.325, -9.378], [4.257, 10.325, -9.378], [2.001, 2.92, -9.395], [6.366, 8.825, -9.391], [6.175, 2.92, -9.395], [4.112, 4.421, -9.381], [8.287, 4.421, -9.381], [2.045, 7.369, -7.307], [2.14, 1.467, -7.308], [6.314, 1.467, -7.307], [6.22, 7.369, -7.307], [0.053, 11.812, -7.299], [4.228, 11.812, -7.299], [4.129, 5.907, -7.301], [8.303, 5.907, -7.301], [2.087, 2.952, -5.218], [2.087, 8.855, -5.218], [6.262, 2.952, -5.218], [6.262, 8.855, -5.218], [0.0, 10.331, -5.218], [0.0, 4.428, -5.218], [4.174, 10.331, -5.218], [4.174, 4.428, -5.218], [4.174, 5.904, -3.131], [4.174, 0.0, -3.131], [0.0, 5.904, -3.131], [0.0, 0.0, -3.131], [2.087, 1.476, -3.131], [2.087, 7.38, -3.131], [6.262, 1.476, -3.131], [6.262, 7.38, -3.131], [6.262, 8.855, -1.044], [6.262, 2.952, -1.044], [2.087, 8.855, -1.044], [2.087, 2.952, -1.044], [4.174, 4.428, -1.044], [4.174, 10.331, -1.044], [0.0, 4.428, -1.044], [0.0, 10.331, -1.044], [0.0, 0.0, 1.044], [0.0, 5.904, 1.044], [4.174, 0.0, 1.044], [4.174, 5.904, 1.044], [6.262, 7.38, 1.044], [6.262, 1.476, 1.044], [2.087, 7.38, 1.044], [2.087, 1.476, 1.044], [2.087, 2.952, 3.131], [2.087, 8.855, 3.131], [6.262, 2.952, 3.131], [6.262, 8.855, 3.131], [0.0, 10.331, 3.131], [0.0, 4.428, 3.131], [4.174, 10.331, 3.131], [4.174, 4.428, 3.131], [4.174, 5.904, 5.218], [4.174, 0.0, 5.218], [0.0, 5.904, 5.218], [0.0, 0.0, 5.218], [2.087, 1.476, 5.218], [2.087, 7.38, 5.218], [6.262, 1.476, 5.218], [6.262, 7.38, 5.218], [6.205, 2.955, 7.301], [2.031, 2.955, 7.3], [6.303, 8.856, 7.303], [2.128, 8.857, 7.303], [0.04, 10.319, 7.306], [4.121, 4.416, 7.305], [4.215, 10.319, 7.306], [8.296, 4.416, 7.305], [8.253, 11.767, 9.396], [6.189, 1.458, 9.372], [2.015, 1.458, 9.372], [4.078, 11.766, 9.396], [4.252, 5.862, 9.396], [0.078, 5.862, 9.396], [2.142, 7.361, 9.378], [6.317, 7.361, 9.378], [7.702, 10.398, 11.51], [3.528, 10.398, 11.511], [0.608, 4.489, 11.513], [4.783, 4.489, 11.513], [6.676, 2.589, 11.606], [2.502, 2.589, 11.606], [5.809, 8.496, 11.607], [1.635, 8.496, 11.607], [5.169, 6.222, 12.997], [0.995, 6.222, 12.997], [3.134, 0.316, 13.002], [7.308, 0.315, 13.002], [3.059, 4.79, 13.018], [7.233, 4.79, 13.017], [5.245, 10.691, 13.021], [1.07, 10.691, 13.021], [3.099, 7.015, 14.217], [7.273, 7.015, 14.217], [1.033, 1.112, 14.219], [5.208, 1.112, 14.219], [7.273, 2.499, 14.241], [3.098, 2.499, 14.241], [5.207, 8.402, 14.242], [1.032, 8.402, 14.242], [5.169, 3.938, 14.328], [0.995, 3.938, 14.328], [3.139, 9.84, 14.329], [7.314, 9.84, 14.329], [3.088, 4.684, 15.547], [7.263, 4.684, 15.547], [1.044, 10.587, 15.549], [5.218, 10.587, 15.549], [3.124, 0.378, 15.59], [1.007, 6.282, 15.589], [7.299, 0.378, 15.59], [5.181, 6.281, 15.589], [7.278, 2.625, 16.834], [3.104, 2.625, 16.834], [1.026, 8.528, 16.834], [5.201, 8.528, 16.834], [5.208, 0.636, 17.047], [1.034, 0.636, 17.047], [7.276, 6.539, 17.047], [3.101, 6.539, 17.047], [3.115, 10.428, 17.289], [7.29, 10.428, 17.289], [5.192, 4.525, 17.288], [1.017, 4.525, 17.288], [5.195, 2.466, 18.554], [1.02, 2.466, 18.554], [7.283, 8.369, 18.554], [3.108, 8.369, 18.554], [7.287, 0.866, 18.543], [3.112, 0.866, 18.543], [1.019, 6.769, 18.543], [5.193, 6.769, 18.543], [7.284, 3.198, 19.82], [3.11, 3.198, 19.82], [1.023, 9.102, 19.819], [5.197, 9.102, 19.819], [7.282, 10.519, 19.867], [3.108, 10.519, 19.867], [1.021, 4.616, 19.867], [5.196, 4.616, 19.867], [5.198, 0.132, 19.884], [1.023, 0.132, 19.884], [7.285, 6.036, 19.884], [3.111, 6.036, 19.884], [5.195, 2.456, 21.159], [1.021, 2.456, 21.159], [7.286, 8.36, 21.159], [3.111, 8.36, 21.16], [7.282, 0.858, 21.167], [3.108, 0.858, 21.167], [1.024, 6.762, 21.167], [5.198, 6.762, 21.167], [1.02, 4.705, 22.457], [5.194, 4.705, 22.457], [3.113, 10.609, 22.457], [7.288, 10.609, 22.457], [7.28, 2.719, 22.635], [3.105, 2.719, 22.634], [1.032, 8.623, 22.635], [5.206, 8.623, 22.635], [5.187, 0.707, 22.887], [1.013, 0.707, 22.887], [7.295, 6.611, 22.887], [3.12, 6.611, 22.887]]}, "structure_relaxed_in_r2scan": {"lattice_angstrom": [[8.349, 0.0, 0.0], [0.0, 11.807, 0.0], [4.144, -4.7, 39.802]], "species": ["Cu", "Cu", "Cu", "Cu", "Cu", "Cu", "Cu", "Cu", "Al", "Al", "Al", "Al", "Al", "Al", "Al", "Al", "Cu", "Cu", "Cu", "Cu", "Cu", "Cu", "Cu", "Cu", "Cu", "Cu", "Cu", "Cu", "In", "In", "In", "In", "P", "P", "P", "P", "In", "P", "P", "In", "In", "In", "P", "P", "P", "P", "P", "P", "In", "In", "In", "In", "In", "In", "In", "In", "P", "P", "P", "P", "In", "In", "In", "In", "P", "P", "P", "P", "In", "In", "In", "In", "P", "P", "P", "P", "In", "In", "In", "In", "P", "P", "P", "P", "In", "In", "In", "In", "P", "P", "P", "P", "In", "In", "In", "In", "P", "P", "P", "P", "In", "In", "In", "In", "P", "P", "P", "P", "In", "P", "P", "In", "In", "In", "P", "P", "P", "P", "P", "P", "In", "In", "In", "In", "Cu", "Cu", "Cu", "Cu", "Cu", "Cu", "Cu", "Cu", "Al", "Al", "Al", "Al", "Cu", "Cu", "Cu", "Cu", "Al", "Al", "Al", "Al", "Cu", "Cu", "Cu", "Cu", "Cu", "Cu", "Cu", "Cu", "Al", "Al", "Al", "Al", "Al", "Al", "Al", "Al", "Al", "Al", "Al", "Al", "Cu", "Cu", "Cu", "Cu", "Cu", "Cu", "Cu", "Cu", "Al", "Al", "Al", "Al", "Cu", "Cu", "Cu", "Cu", "Al", "Al", "Al", "Al", "Cu", "Cu", "Cu", "Cu", "Cu", "Cu", "Cu", "Cu", "Al", "Al", "Al", "Al", "Al", "Al", "Al", "Al", "Al", "Al", "Al", "Al"], "cartesian_positions_angstrom": [[5.239, 3.33, -15.643], [3.131, 9.233, -15.643], [7.305, 9.233, -15.643], [1.064, 3.33, -15.643], [7.333, 1.706, -15.586], [3.158, 1.706, -15.586], [1.037, 7.61, -15.585], [5.211, 7.61, -15.585], [7.325, 4.05, -14.314], [5.253, 0.978, -14.359], [1.079, 0.978, -14.359], [3.15, 4.05, -14.314], [5.219, 9.954, -14.314], [7.291, 6.883, -14.358], [1.045, 9.954, -14.314], [3.117, 6.883, -14.358], [3.151, 11.354, -14.291], [7.325, 11.354, -14.291], [5.219, 5.45, -14.29], [1.045, 5.45, -14.29], [1.082, 3.267, -13.057], [5.257, 3.267, -13.057], [3.113, 9.172, -13.056], [7.287, 9.172, -13.056], [7.37, 1.834, -13.03], [3.195, 1.834, -13.03], [0.999, 7.737, -13.029], [5.174, 7.737, -13.029], [0.386, 5.52, -11.642], [4.561, 5.52, -11.642], [3.803, 11.425, -11.642], [7.978, 11.425, -11.642], [2.715, 7.494, -11.523], [6.89, 7.493, -11.522], [5.654, 1.589, -11.523], [1.479, 1.589, -11.523], [2.177, 8.827, -9.385], [0.06, 10.325, -9.368], [4.235, 10.325, -9.368], [2.01, 2.923, -9.385], [6.352, 8.827, -9.385], [6.184, 2.923, -9.385], [4.127, 4.421, -9.369], [8.301, 4.421, -9.369], [2.044, 7.372, -7.294], [2.137, 1.468, -7.294], [6.312, 1.468, -7.294], [6.219, 7.372, -7.294], [0.053, 11.812, -7.302], [4.228, 11.813, -7.302], [4.128, 5.908, -7.302], [8.302, 5.908, -7.302], [2.087, 2.952, -5.218], [2.087, 8.855, -5.218], [6.262, 2.952, -5.218], [6.262, 8.855, -5.218], [0.0, 10.331, -5.218], [0.0, 4.428, -5.218], [4.174, 10.331, -5.218], [4.174, 4.428, -5.218], [4.174, 5.904, -3.131], [4.174, 0.0, -3.131], [0.0, 5.904, -3.131], [0.0, 0.0, -3.131], [2.087, 1.476, -3.131], [2.087, 7.38, -3.131], [6.262, 1.476, -3.131], [6.262, 7.38, -3.131], [6.262, 8.855, -1.044], [6.262, 2.952, -1.044], [2.087, 8.855, -1.044], [2.087, 2.952, -1.044], [4.174, 4.428, -1.044], [4.174, 10.331, -1.044], [0.0, 4.428, -1.044], [0.0, 10.331, -1.044], [0.0, 0.0, 1.044], [0.0, 5.904, 1.044], [4.174, 0.0, 1.044], [4.174, 5.904, 1.044], [6.262, 7.38, 1.044], [6.262, 1.476, 1.044], [2.087, 7.38, 1.044], [2.087, 1.476, 1.044], [2.087, 2.952, 3.131], [2.087, 8.855, 3.131], [6.262, 2.952, 3.131], [6.262, 8.855, 3.131], [0.0, 10.331, 3.131], [0.0, 4.428, 3.131], [4.174, 10.331, 3.131], [4.174, 4.428, 3.131], [4.174, 5.904, 5.218], [4.174, 0.0, 5.218], [0.0, 5.904, 5.218], [0.0, 0.0, 5.218], [2.087, 1.476, 5.218], [2.087, 7.38, 5.218], [6.262, 1.476, 5.218], [6.262, 7.38, 5.218], [6.206, 2.957, 7.298], [2.032, 2.957, 7.298], [6.305, 8.859, 7.3], [2.131, 8.859, 7.3], [0.04, 10.321, 7.293], [4.122, 4.418, 7.293], [4.215, 10.321, 7.293], [8.297, 4.418, 7.293], [8.262, 11.777, 9.381], [6.203, 1.465, 9.362], [2.028, 1.465, 9.362], [4.087, 11.777, 9.381], [4.242, 5.874, 9.381], [0.067, 5.874, 9.381], [2.126, 7.368, 9.364], [6.3, 7.368, 9.364], [7.724, 10.426, 11.507], [3.549, 10.426, 11.507], [0.591, 4.521, 11.509], [4.766, 4.521, 11.509], [6.644, 2.587, 11.62], [2.469, 2.587, 11.62], [5.849, 8.492, 11.621], [1.674, 8.492, 11.621], [5.168, 6.225, 13.01], [0.993, 6.225, 13.01], [3.141, 0.32, 13.01], [7.316, 0.32, 13.01], [3.058, 4.799, 13.027], [7.233, 4.799, 13.026], [5.25, 10.702, 13.03], [1.076, 10.702, 13.03], [3.107, 7.026, 14.25], [7.281, 7.026, 14.25], [1.027, 1.123, 14.25], [5.202, 1.123, 14.25], [7.274, 2.504, 14.261], [3.099, 2.504, 14.261], [5.209, 8.408, 14.261], [1.035, 8.408, 14.261], [5.173, 3.945, 14.366], [0.998, 3.945, 14.366], [3.136, 9.848, 14.367], [7.31, 9.848, 14.367], [3.096, 4.674, 15.564], [7.271, 4.674, 15.564], [1.038, 10.577, 15.565], [5.212, 10.577, 15.565], [3.118, 0.381, 15.586], [1.016, 6.284, 15.586], [7.292, 0.381, 15.586], [5.191, 6.284, 15.586], [7.274, 2.618, 16.848], [3.1, 2.618, 16.848], [1.033, 8.521, 16.848], [5.207, 8.521, 16.848], [5.203, 0.627, 17.064], [1.028, 0.627, 17.064], [7.28, 6.53, 17.064], [3.105, 6.53, 17.064], [3.109, 10.428, 17.292], [7.284, 10.428, 17.292], [5.198, 4.524, 17.291], [1.023, 4.524, 17.291], [5.197, 2.474, 18.551], [1.022, 2.474, 18.551], [7.285, 8.377, 18.551], [3.11, 8.377, 18.551], [7.285, 0.852, 18.558], [3.11, 0.852, 18.558], [1.022, 6.755, 18.558], [5.197, 6.755, 18.558], [7.285, 3.177, 19.837], [3.111, 3.177, 19.837], [1.022, 9.08, 19.837], [5.196, 9.08, 19.837], [7.281, 10.514, 19.881], [3.106, 10.514, 19.881], [1.026, 4.61, 19.88], [5.2, 4.61, 19.88], [5.196, 0.133, 19.89], [1.022, 0.133, 19.89], [7.286, 6.036, 19.89], [3.111, 6.036, 19.89], [5.196, 2.454, 21.154], [1.022, 2.454, 21.154], [7.286, 8.358, 21.154], [3.111, 8.358, 21.154], [7.281, 0.84, 21.188], [3.107, 0.84, 21.188], [1.026, 6.744, 21.188], [5.2, 6.744, 21.188], [1.026, 4.698, 22.491], [5.201, 4.698, 22.491], [3.106, 10.602, 22.491], [7.281, 10.602, 22.491], [7.278, 2.706, 22.647], [3.103, 2.706, 22.647], [1.03, 8.61, 22.647], [5.204, 8.609, 22.647], [5.172, 0.699, 22.901], [0.997, 0.699, 22.901], [7.31, 6.602, 22.9], [3.135, 6.602, 22.901]]}}, {"contact_face": "(001)", "contact_strains_percent": [2.7, -1.5], "area_angstrom2": 98.6, "formula": "Al56Cu60In52P54", "electron_barrier_eV": 0.17, "hole_barrier_eV": 1.16, "interface_energy_J_per_m2": 0.98, "rough_electron_barriers_at_the_semiconductors_upper_and_lower_faces_from_the_field_in_its_middle_eV": [0.33, 0.02], "k_mesh": [4, 2, 1], "largest_force_eV_per_angstrom": 0.092, "relaxation_settled": true, "thickest_mixed_layer_angstrom": 0.0, "contact_atoms": 116, "contact_atoms_over_3.6_angstrom_from_the_semiconductors": 80, "structure_from_the_learned_potential": {"lattice_angstrom": [[8.349, 0.0, 0.0], [0.0, 11.807, 0.0], [-3.159, 5.609, 43.562]], "species": ["Cu", "Cu", "Cu", "Cu", "Al", "Al", "Al", "Al", "Cu", "Cu", "Cu", "Cu", "Cu", "Cu", "Al", "Al", "Cu", "Cu", "Al", "Al", "Al", "Al", "Al", "Al", "Cu", "Cu", "Cu", "Cu", "P", "P", "P", "P", "In", "In", "In", "In", "P", "P", "In", "In", "P", "P", "P", "P", "In", "In", "P", "P", "In", "In", "In", "In", "P", "P", "P", "P", "In", "In", "P", "P", "In", "In", "In", "In", "In", "In", "P", "P", "P", "P", "In", "In", "In", "In", "P", "P", "P", "P", "In", "In", "In", "In", "P", "P", "P", "P", "In", "In", "In", "In", "P", "P", "P", "P", "In", "In", "In", "In", "P", "P", "P", "P", "In", "In", "In", "In", "P", "P", "P", "P", "P", "P", "P", "P", "In", "In", "In", "In", "In", "In", "In", "In", "P", "P", "P", "P", "P", "P", "P", "P", "In", "In", "In", "In", "Al", "Al", "Al", "Al", "Cu", "Cu", "Cu", "Cu", "Cu", "Cu", "Cu", "Cu", "Al", "Al", "Al", "Al", "Cu", "Cu", "Cu", "Cu", "Cu", "Cu", "Cu", "Cu", "Al", "Al", "Al", "Al", "Al", "Al", "Al", "Al", "Cu", "Cu", "Cu", "Cu", "Al", "Al", "Al", "Al", "Al", "Al", "Al", "Al", "Cu", "Cu", "Cu", "Cu", "Cu", "Cu", "Cu", "Cu", "Al", "Al", "Al", "Al", "Cu", "Cu", "Cu", "Cu", "Cu", "Cu", "Cu", "Cu", "Al", "Al", "Al", "Al", "Al", "Al", "Al", "Al", "Cu", "Cu", "Cu", "Cu", "Al", "Al", "Al", "Al", "Al", "Al", "Al", "Al", "Cu", "Cu", "Cu", "Cu"], "cartesian_positions_angstrom": [[0.019, 2.938, -18.185], [4.193, 2.936, -18.184], [6.284, 8.868, -18.2], [2.109, 8.87, -18.2], [4.195, 10.328, -18.001], [8.369, 10.328, -18.001], [6.284, 4.405, -17.844], [2.109, 4.406, -17.842], [4.198, 5.894, -17.627], [0.023, 5.892, -17.627], [6.282, 11.808, -17.574], [2.108, 11.807, -17.574], [0.029, 8.311, -16.711], [4.204, 8.312, -16.709], [2.114, 6.848, -16.578], [6.289, 6.845, -16.577], [2.108, 2.428, -16.494], [6.283, 2.428, -16.493], [0.022, 0.954, -16.431], [4.197, 0.954, -16.431], [8.368, 3.926, -15.968], [4.197, 3.927, -15.968], [6.273, 9.842, -15.953], [2.099, 9.842, -15.952], [0.024, 6.283, -15.167], [4.196, 6.284, -15.166], [2.11, 0.396, -15.038], [6.284, 0.396, -15.038], [4.164, 9.312, -14.497], [8.339, 9.312, -14.498], [0.03, 11.51, -14.144], [4.204, 11.51, -14.145], [6.265, 7.53, -13.829], [2.09, 7.53, -13.829], [2.105, 2.896, -13.793], [6.279, 2.897, -13.793], [4.191, 4.547, -13.626], [8.366, 4.547, -13.627], [8.366, 0.205, -11.577], [4.191, 0.204, -11.579], [2.106, 1.657, -11.501], [6.281, 1.656, -11.5], [6.278, 7.207, -11.337], [2.103, 7.207, -11.337], [4.19, 5.758, -11.272], [8.365, 5.758, -11.272], [8.358, 10.401, -9.553], [4.186, 10.4, -9.554], [6.271, 8.936, -9.435], [2.096, 8.938, -9.436], [6.274, 2.906, -9.301], [2.1, 2.906, -9.302], [4.188, 4.335, -9.226], [8.362, 4.335, -9.227], [6.268, 7.437, -7.348], [2.093, 7.437, -7.35], [8.356, 11.762, -7.333], [4.18, 11.762, -7.334], [2.094, 1.406, -7.271], [6.269, 1.405, -7.271], [4.179, 5.958, -7.26], [8.354, 5.958, -7.26], [2.087, 2.952, -5.218], [2.087, 8.855, -5.218], [6.262, 2.952, -5.218], [6.262, 8.855, -5.218], [0.0, 10.331, -5.218], [0.0, 4.428, -5.218], [4.174, 10.331, -5.218], [4.174, 4.428, -5.218], [4.174, 5.904, -3.131], [4.174, 0.0, -3.131], [0.0, 5.904, -3.131], [0.0, 0.0, -3.131], [2.087, 1.476, -3.131], [2.087, 7.38, -3.131], [6.262, 1.476, -3.131], [6.262, 7.38, -3.131], [6.262, 8.855, -1.044], [6.262, 2.952, -1.044], [2.087, 8.855, -1.044], [2.087, 2.952, -1.044], [4.174, 4.428, -1.044], [4.174, 10.331, -1.044], [0.0, 4.428, -1.044], [0.0, 10.331, -1.044], [0.0, 0.0, 1.044], [0.0, 5.904, 1.044], [4.174, 0.0, 1.044], [4.174, 5.904, 1.044], [6.262, 7.38, 1.044], [6.262, 1.476, 1.044], [2.087, 7.38, 1.044], [2.087, 1.476, 1.044], [2.087, 2.952, 3.131], [2.087, 8.855, 3.131], [6.262, 2.952, 3.131], [6.262, 8.855, 3.131], [0.0, 10.331, 3.131], [0.0, 4.428, 3.131], [4.174, 10.331, 3.131], [4.174, 4.428, 3.131], [4.174, 5.904, 5.218], [4.174, 0.0, 5.218], [0.0, 5.904, 5.218], [0.0, 0.0, 5.218], [2.087, 1.476, 5.218], [2.087, 7.38, 5.218], [6.262, 1.476, 5.218], [6.262, 7.38, 5.218], [4.184, 10.316, 7.294], [0.01, 10.316, 7.294], [4.154, 4.413, 7.294], [8.329, 4.413, 7.294], [2.067, 2.947, 7.315], [2.094, 8.849, 7.316], [6.242, 2.946, 7.315], [6.269, 8.848, 7.316], [4.132, 5.899, 9.356], [8.304, 5.899, 9.357], [0.022, 11.802, 9.355], [4.197, 11.802, 9.356], [2.112, 1.473, 9.417], [2.043, 7.376, 9.42], [6.286, 1.474, 9.417], [6.218, 7.377, 9.419], [8.223, 10.307, 11.432], [0.1, 4.398, 11.433], [4.275, 4.399, 11.432], [4.049, 10.306, 11.432], [2.025, 2.672, 11.708], [6.198, 2.672, 11.708], [2.125, 8.576, 11.712], [6.3, 8.576, 11.711], [1.011, 5.934, 13.085], [3.136, 0.03, 13.086], [5.185, 5.934, 13.085], [7.311, 0.028, 13.086], [1.023, 10.536, 13.436], [3.124, 4.632, 13.435], [7.299, 4.633, 13.437], [5.197, 10.538, 13.438], [5.271, 1.104, 14.096], [7.225, 7.005, 14.098], [3.051, 7.002, 14.101], [1.096, 1.1, 14.1], [0.948, 8.342, 14.387], [5.122, 8.342, 14.387], [3.199, 2.438, 14.392], [7.375, 2.438, 14.392], [1.085, 3.819, 14.766], [3.063, 9.722, 14.763], [7.238, 9.722, 14.763], [5.259, 3.818, 14.765], [1.007, 6.278, 15.681], [5.182, 6.278, 15.681], [3.145, 0.375, 15.682], [7.319, 0.375, 15.683], [1.021, 10.746, 15.949], [3.132, 4.841, 15.951], [7.307, 4.841, 15.952], [5.195, 10.746, 15.95], [3.05, 7.801, 16.417], [5.273, 1.895, 16.418], [7.225, 7.8, 16.416], [1.099, 1.896, 16.419], [5.22, 4.305, 17.285], [7.278, 10.209, 17.282], [1.046, 4.305, 17.285], [3.103, 10.21, 17.282], [5.173, 6.722, 18.077], [7.326, 0.818, 18.081], [0.998, 6.722, 18.077], [3.152, 0.818, 18.081], [5.196, 9.666, 18.592], [7.306, 3.761, 18.596], [1.021, 9.666, 18.591], [3.131, 3.761, 18.596], [5.222, 2.322, 18.827], [7.277, 8.228, 18.823], [1.048, 2.323, 18.828], [3.102, 8.228, 18.823], [5.21, 4.748, 19.769], [7.292, 10.646, 19.766], [1.035, 4.748, 19.769], [3.117, 10.646, 19.766], [5.214, 0.297, 20.055], [7.289, 6.203, 20.046], [1.039, 0.297, 20.055], [3.114, 6.203, 20.046], [5.198, 7.666, 20.347], [7.302, 1.766, 20.352], [1.024, 7.666, 20.347], [3.128, 1.766, 20.352], [5.205, 10.084, 21.295], [7.299, 4.191, 21.302], [1.031, 10.084, 21.295], [3.124, 4.191, 21.302], [5.214, 2.742, 21.52], [7.292, 8.638, 21.524], [1.04, 2.742, 21.52], [3.118, 8.638, 21.524], [5.206, 5.704, 22.028], [7.297, 11.598, 22.02], [1.031, 5.704, 22.028], [3.122, 11.597, 22.02], [7.298, 2.219, 22.859], [1.029, 8.118, 22.854], [3.124, 2.219, 22.859], [5.204, 8.118, 22.854], [7.294, 4.66, 23.689], [1.036, 10.52, 23.693], [3.119, 4.659, 23.689], [5.211, 10.52, 23.693], [7.294, 7.615, 24.208], [1.038, 1.675, 24.165], [3.12, 7.615, 24.207], [5.212, 1.675, 24.165], [7.298, 0.216, 24.394], [1.033, 6.174, 24.417], [3.123, 0.216, 24.394], [5.207, 6.175, 24.418]]}, "structure_relaxed_in_r2scan": {"lattice_angstrom": [[8.349, 0.0, 0.0], [0.0, 11.807, 0.0], [-3.182, 5.637, 43.579]], "species": ["Cu", "Cu", "Cu", "Cu", "Al", "Al", "Al", "Al", "Cu", "Cu", "Cu", "Cu", "Cu", "Cu", "Al", "Al", "Cu", "Cu", "Al", "Al", "Al", "Al", "Al", "Al", "Cu", "Cu", "Cu", "Cu", "P", "P", "P", "P", "In", "In", "In", "In", "P", "P", "In", "In", "P", "P", "P", "P", "In", "In", "P", "P", "In", "In", "In", "In", "P", "P", "P", "P", "In", "In", "P", "P", "In", "In", "In", "In", "In", "In", "P", "P", "P", "P", "In", "In", "In", "In", "P", "P", "P", "P", "In", "In", "In", "In", "P", "P", "P", "P", "In", "In", "In", "In", "P", "P", "P", "P", "In", "In", "In", "In", "P", "P", "P", "P", "In", "In", "In", "In", "P", "P", "P", "P", "P", "P", "P", "P", "In", "In", "In", "In", "In", "In", "In", "In", "P", "P", "P", "P", "P", "P", "P", "P", "In", "In", "In", "In", "Al", "Al", "Al", "Al", "Cu", "Cu", "Cu", "Cu", "Cu", "Cu", "Cu", "Cu", "Al", "Al", "Al", "Al", "Cu", "Cu", "Cu", "Cu", "Cu", "Cu", "Cu", "Cu", "Al", "Al", "Al", "Al", "Al", "Al", "Al", "Al", "Cu", "Cu", "Cu", "Cu", "Al", "Al", "Al", "Al", "Al", "Al", "Al", "Al", "Cu", "Cu", "Cu", "Cu", "Cu", "Cu", "Cu", "Cu", "Al", "Al", "Al", "Al", "Cu", "Cu", "Cu", "Cu", "Cu", "Cu", "Cu", "Cu", "Al", "Al", "Al", "Al", "Al", "Al", "Al", "Al", "Cu", "Cu", "Cu", "Cu", "Al", "Al", "Al", "Al", "Al", "Al", "Al", "Al", "Cu", "Cu", "Cu", "Cu"], "cartesian_positions_angstrom": [[0.028, 2.923, -18.232], [4.202, 2.923, -18.232], [6.306, 8.832, -18.222], [2.131, 8.832, -18.222], [4.204, 10.305, -18.02], [8.379, 10.305, -18.02], [6.294, 4.39, -17.868], [2.12, 4.39, -17.868], [4.213, 5.884, -17.638], [0.039, 5.883, -17.638], [6.293, 11.809, -17.567], [2.118, 11.808, -17.567], [0.064, 8.332, -16.653], [4.239, 8.333, -16.653], [2.131, 6.832, -16.613], [6.306, 6.831, -16.613], [2.114, 2.427, -16.519], [6.289, 2.427, -16.519], [0.029, 0.97, -16.458], [4.203, 0.97, -16.458], [8.377, 3.881, -16.0], [4.203, 3.882, -16.0], [6.284, 9.826, -15.974], [2.109, 9.825, -15.974], [0.015, 6.223, -15.191], [4.19, 6.223, -15.191], [2.122, 0.393, -15.062], [6.297, 0.393, -15.062], [4.056, 9.364, -14.443], [8.231, 9.364, -14.443], [0.054, 11.563, -14.119], [4.229, 11.563, -14.119], [6.222, 7.491, -13.87], [2.047, 7.491, -13.87], [2.101, 2.897, -13.809], [6.275, 2.897, -13.809], [4.185, 4.549, -13.622], [8.359, 4.549, -13.622], [8.366, 0.224, -11.557], [4.191, 0.224, -11.557], [2.103, 1.676, -11.488], [6.277, 1.676, -11.488], [6.251, 7.212, -11.362], [2.077, 7.212, -11.362], [4.166, 5.757, -11.288], [8.341, 5.757, -11.288], [8.353, 10.399, -9.546], [4.178, 10.399, -9.546], [6.265, 8.926, -9.46], [2.09, 8.927, -9.46], [6.265, 2.92, -9.3], [2.091, 2.92, -9.3], [4.177, 4.352, -9.219], [8.351, 4.352, -9.219], [6.266, 7.447, -7.345], [2.091, 7.447, -7.345], [8.351, 11.762, -7.34], [4.176, 11.761, -7.34], [2.089, 1.413, -7.265], [6.263, 1.413, -7.265], [4.178, 5.968, -7.262], [8.353, 5.968, -7.262], [2.087, 2.952, -5.218], [2.087, 8.855, -5.218], [6.262, 2.952, -5.218], [6.262, 8.855, -5.218], [0.0, 10.331, -5.218], [0.0, 4.428, -5.218], [4.174, 10.331, -5.218], [4.174, 4.428, -5.218], [4.174, 5.904, -3.131], [4.174, 0.0, -3.131], [0.0, 5.904, -3.131], [0.0, 0.0, -3.131], [2.087, 1.476, -3.131], [2.087, 7.38, -3.131], [6.262, 1.476, -3.131], [6.262, 7.38, -3.131], [6.262, 8.855, -1.044], [6.262, 2.952, -1.044], [2.087, 8.855, -1.044], [2.087, 2.952, -1.044], [4.174, 4.428, -1.044], [4.174, 10.331, -1.044], [0.0, 4.428, -1.044], [0.0, 10.331, -1.044], [0.0, 0.0, 1.044], [0.0, 5.904, 1.044], [4.174, 0.0, 1.044], [4.174, 5.904, 1.044], [6.262, 7.38, 1.044], [6.262, 1.476, 1.044], [2.087, 7.38, 1.044], [2.087, 1.476, 1.044], [2.087, 2.952, 3.131], [2.087, 8.855, 3.131], [6.262, 2.952, 3.131], [6.262, 8.855, 3.131], [0.0, 10.331, 3.131], [0.0, 4.428, 3.131], [4.174, 10.331, 3.131], [4.174, 4.428, 3.131], [4.174, 5.904, 5.218], [4.174, 0.0, 5.218], [0.0, 5.904, 5.218], [0.0, 0.0, 5.218], [2.087, 1.476, 5.218], [2.087, 7.38, 5.218], [6.262, 1.476, 5.218], [6.262, 7.38, 5.218], [4.184, 10.318, 7.283], [0.01, 10.318, 7.283], [4.16, 4.419, 7.285], [8.334, 4.419, 7.285], [2.074, 2.951, 7.32], [2.095, 8.851, 7.324], [6.248, 2.951, 7.32], [6.27, 8.851, 7.324], [4.12, 5.896, 9.362], [8.294, 5.896, 9.362], [0.05, 11.8, 9.355], [4.224, 11.8, 9.355], [2.137, 1.476, 9.408], [2.031, 7.38, 9.419], [6.311, 1.476, 9.408], [6.206, 7.38, 9.419], [8.187, 10.331, 11.441], [0.148, 4.417, 11.443], [4.323, 4.418, 11.443], [4.012, 10.331, 11.441], [2.054, 2.647, 11.726], [6.228, 2.647, 11.726], [2.1, 8.567, 11.733], [6.275, 8.567, 11.733], [1.007, 5.962, 13.084], [3.142, 0.055, 13.086], [5.182, 5.962, 13.084], [7.316, 0.054, 13.087], [1.027, 10.538, 13.444], [3.123, 4.633, 13.43], [7.298, 4.633, 13.43], [5.201, 10.539, 13.444], [5.258, 1.11, 14.096], [7.241, 7.006, 14.101], [3.067, 7.005, 14.101], [1.084, 1.109, 14.097], [0.957, 8.346, 14.422], [5.131, 8.346, 14.422], [3.193, 2.445, 14.418], [7.368, 2.445, 14.418], [1.086, 3.828, 14.789], [3.064, 9.73, 14.792], [7.238, 9.729, 14.792], [5.261, 3.828, 14.789], [1.021, 6.267, 15.685], [5.195, 6.267, 15.685], [3.13, 0.369, 15.682], [7.304, 0.369, 15.682], [1.01, 10.747, 15.964], [3.14, 4.843, 15.955], [7.315, 4.843, 15.955], [5.184, 10.747, 15.964], [3.054, 7.794, 16.427], [5.27, 1.889, 16.424], [7.229, 7.794, 16.427], [1.095, 1.89, 16.424], [5.235, 4.301, 17.29], [7.264, 10.204, 17.28], [1.061, 4.301, 17.29], [3.09, 10.204, 17.28], [5.167, 6.722, 18.085], [7.328, 0.816, 18.09], [0.992, 6.722, 18.085], [3.154, 0.816, 18.09], [5.183, 9.658, 18.606], [7.313, 3.748, 18.618], [1.008, 9.658, 18.606], [3.139, 3.748, 18.618], [5.23, 2.307, 18.816], [7.264, 8.213, 18.817], [1.055, 2.307, 18.816], [3.09, 8.213, 18.817], [5.214, 4.738, 19.762], [7.283, 10.634, 19.753], [1.039, 4.738, 19.762], [3.108, 10.634, 19.753], [5.209, 0.291, 20.062], [7.286, 6.198, 20.053], [1.034, 0.291, 20.062], [3.112, 6.198, 20.053], [5.19, 7.659, 20.366], [7.305, 1.756, 20.37], [1.015, 7.659, 20.366], [3.13, 1.756, 20.37], [5.195, 10.071, 21.292], [7.301, 4.182, 21.309], [1.02, 10.071, 21.292], [3.127, 4.182, 21.309], [5.216, 2.729, 21.511], [7.281, 8.628, 21.511], [1.042, 2.729, 21.511], [3.106, 8.628, 21.511], [5.203, 5.683, 22.03], [7.292, 11.577, 22.019], [1.029, 5.683, 22.03], [3.118, 11.576, 22.019], [7.301, 2.228, 22.868], [1.018, 8.118, 22.853], [3.126, 2.227, 22.868], [5.193, 8.118, 22.853], [7.284, 4.686, 23.692], [1.028, 10.545, 23.679], [3.11, 4.686, 23.692], [5.203, 10.545, 23.679], [7.283, 7.608, 24.216], [1.036, 1.674, 24.182], [3.108, 7.608, 24.216], [5.211, 1.674, 24.182], [7.294, 0.214, 24.376], [1.024, 6.171, 24.408], [3.12, 0.214, 24.376], [5.199, 6.171, 24.408]]}}, {"contact_face": "(111)", "contact_strains_percent": [4.9, -2.2], "area_angstrom2": 98.6, "formula": "Al47Cu42In51P53", "electron_barrier_eV": 0.22, "hole_barrier_eV": 1.12, "interface_energy_J_per_m2": 1.02, "k_mesh": [4, 2, 1], "largest_force_eV_per_angstrom": 0.042, "relaxation_settled": true, "thickest_mixed_layer_angstrom": 0.1, "contact_atoms": 89, "contact_atoms_over_3.6_angstrom_from_the_semiconductors": 59, "structure_from_the_learned_potential": {"lattice_angstrom": [[-8.349, 0.0, 0.0], [-4.174, -11.807, 0.0], [-4.596, -2.72, 40.135]], "species": ["Al", "Al", "Al", "Cu", "Al", "Cu", "Al", "Al", "Al", "Al", "Al", "Al", "Cu", "Cu", "Cu", "Cu", "Cu", "Cu", "Cu", "Cu", "Al", "Al", "Al", "Al", "Cu", "Al", "Al", "Al", "In", "In", "In", "P", "P", "P", "P", "P", "P", "P", "In", "P", "In", "In", "In", "In", "In", "P", "In", "P", "P", "In", "P", "P", "P", "P", "P", "In", "In", "In", "In", "In", "In", "In", "In", "P", "P", "P", "P", "In", "In", "In", "In", "P", "P", "P", "P", "In", "In", "In", "In", "P", "P", "P", "P", "In", "In", "In", "In", "P", "P", "P", "P", "In", "In", "In", "In", "P", "P", "P", "P", "In", "In", "In", "In", "P", "P", "P", "P", "In", "In", "P", "In", "In", "P", "P", "P", "In", "P", "In", "P", "P", "P", "In", "In", "In", "In", "P", "P", "In", "In", "P", "P", "Cu", "P", "Al", "Al", "Al", "Al", "Al", "Al", "Cu", "Cu", "Al", "Al", "Al", "Al", "Cu", "Cu", "Cu", "Cu", "Cu", "Cu", "Cu", "Cu", "Al", "Al", "Al", "Cu", "Al", "Cu", "Al", "Al", "Al", "Al", "Al", "Al", "Cu", "Cu", "Cu", "Cu", "Cu", "Cu", "Cu", "Cu", "Al", "Al", "Al", "Al", "Al", "Al", "Cu", "Cu", "Al", "Al", "Al", "Al", "Cu", "Cu", "Cu", "Cu", "Cu", "Cu", "Cu", "Cu"], "cartesian_positions_angstrom": [[-7.436, -3.788, -18.106], [-5.312, -9.69, -18.099], [-11.345, -11.386, -17.668], [-7.176, -11.336, -17.659], [-5.048, -5.44, -17.612], [-9.242, -5.424, -17.62], [-7.291, -7.196, -17.573], [-1.025, -1.382, -17.558], [-2.795, -3.612, -17.527], [-9.081, -9.513, -17.473], [-4.806, -1.268, -17.256], [-2.694, -7.118, -17.169], [-5.03, -7.743, -16.51], [-7.099, -1.916, -16.487], [-11.461, -9.411, -16.304], [-6.997, -9.29, -16.174], [-5.114, -11.126, -16.117], [-4.978, -3.542, -16.12], [-7.141, -5.124, -16.086], [-9.149, -3.426, -16.01], [-7.796, -11.477, -15.337], [-9.549, -5.734, -15.211], [-3.961, -5.673, -15.15], [-11.196, -11.44, -15.004], [-5.324, -1.406, -14.788], [-1.087, -1.345, -14.74], [-6.809, -7.164, -14.736], [-2.559, -3.635, -14.061], [-6.559, -3.761, -13.97], [-5.773, -9.804, -13.908], [-10.66, -8.955, -13.772], [-3.335, -1.347, -13.581], [-4.621, -7.313, -13.528], [-8.814, -7.212, -13.52], [-7.477, -1.315, -13.384], [-2.27, -4.34, -11.676], [-10.242, -10.245, -11.491], [-6.416, -4.466, -11.498], [-3.971, 0.026, -11.436], [-6.018, -10.367, -11.429], [-4.311, -5.892, -11.397], [-8.567, -5.843, -11.387], [-8.065, 0.017, -11.251], [-2.156, -2.959, -9.49], [-6.295, -2.962, -9.419], [-4.215, -1.471, -9.399], [-6.194, -8.788, -9.403], [-8.312, -7.351, -9.36], [-4.097, -7.368, -9.351], [-10.357, -8.846, -9.366], [-8.38, -1.533, -9.306], [-2.069, -4.4, -7.353], [-6.278, -10.313, -7.338], [-6.231, -4.423, -7.32], [-10.446, -10.339, -7.305], [-4.184, 0.002, -7.292], [-4.141, -5.884, -7.273], [-8.331, -5.875, -7.274], [-0.025, 0.014, -7.269], [-6.262, -2.952, -5.218], [-2.087, -2.952, -5.218], [-6.262, -8.855, -5.218], [-10.436, -8.855, -5.218], [-8.349, -7.38, -5.218], [-4.174, -7.38, -5.218], [-4.174, -1.476, -5.218], [-8.349, -1.476, -5.218], [-4.174, 0.0, -3.131], [0.0, 0.0, -3.131], [-4.174, -5.904, -3.131], [-8.349, -5.904, -3.131], [-6.262, -4.428, -3.131], [-2.087, -4.428, -3.131], [-6.262, -10.331, -3.131], [-10.436, -10.331, -3.131], [-6.262, -8.855, -1.044], [-10.436, -8.855, -1.044], [-2.087, -2.952, -1.044], [-6.262, -2.952, -1.044], [-4.174, -1.476, -1.044], [-8.349, -1.476, -1.044], [-4.174, -7.38, -1.044], [-8.349, -7.38, -1.044], [-4.174, -5.904, 1.044], [-8.349, -5.904, 1.044], [0.0, 0.0, 1.044], [-4.174, 0.0, 1.044], [-6.262, -10.331, 1.044], [-10.436, -10.331, 1.044], [-2.087, -4.428, 1.044], [-6.262, -4.428, 1.044], [-2.087, -2.952, 3.131], [-6.262, -2.952, 3.131], [-10.436, -8.855, 3.131], [-6.262, -8.855, 3.131], [-4.174, -7.38, 3.131], [-8.349, -7.38, 3.131], [-8.349, -1.476, 3.131], [-4.174, -1.476, 3.131], [0.0, 0.0, 5.218], [-4.174, 0.0, 5.218], [-8.349, -5.904, 5.218], [-4.174, -5.904, 5.218], [-2.087, -4.428, 5.218], [-6.262, -4.428, 5.218], [-10.436, -10.331, 5.218], [-6.262, -10.331, 5.218], [-2.087, -2.877, 7.245], [-6.249, -8.866, 7.26], [-8.354, -7.432, 7.262], [-6.273, -2.923, 7.296], [-10.461, -8.879, 7.3], [-4.181, -7.374, 7.332], [-8.345, -1.439, 7.353], [-4.183, -1.438, 7.369], [-8.404, -5.924, 9.287], [-2.107, -4.4, 9.286], [-4.207, -5.806, 9.351], [-6.208, -10.329, 9.343], [-10.435, -10.409, 9.376], [-6.332, -4.407, 9.395], [-4.113, 0.004, 9.51], [-8.336, -0.082, 9.548], [-6.219, -8.617, 11.23], [-10.601, -8.949, 11.409], [-8.462, -7.37, 11.419], [-4.102, -7.131, 11.529], [-6.216, -3.114, 11.585], [-1.612, -3.587, 11.623], [-8.38, -1.551, 11.702], [-4.331, -1.353, 11.718], [-9.148, -5.82, 12.92], [-5.466, -10.261, 13.051], [-3.318, -6.205, 13.642], [-5.342, -0.354, 13.655], [-3.245, -2.226, 13.793], [-9.448, -8.187, 13.911], [-0.97, -0.703, 13.905], [-11.568, -9.938, 13.932], [-7.302, -2.21, 13.929], [-5.104, -8.149, 14.063], [-5.664, -4.18, 14.054], [-7.223, -6.672, 14.241], [-9.296, -3.804, 14.356], [-7.174, -9.527, 14.545], [-3.399, -4.259, 15.215], [-9.413, -10.284, 15.264], [-3.283, -0.281, 15.319], [-9.571, -6.175, 15.323], [-7.237, -0.222, 15.386], [-5.142, -6.149, 15.463], [-5.216, -2.063, 15.521], [-3.111, -7.923, 15.566], [-7.663, -2.526, 16.359], [-5.549, -8.385, 16.519], [-1.286, -0.107, 16.766], [-9.553, -4.163, 16.796], [-11.566, -10.11, 16.795], [-7.333, -10.118, 16.883], [-5.377, -4.207, 16.848], [-7.653, -5.985, 16.912], [-3.098, -2.367, 16.874], [-9.337, -8.298, 16.882], [-2.994, -5.856, 17.179], [-9.191, -11.802, 17.213], [-7.472, -0.473, 18.022], [-5.405, -6.364, 18.07], [-5.467, -2.25, 18.181], [-3.367, -8.171, 18.176], [-7.35, -8.119, 18.363], [-1.06, -2.207, 18.294], [-5.291, -9.925, 18.454], [-7.42, -3.973, 18.43], [-9.812, -4.514, 19.245], [-7.716, -10.418, 19.295], [-3.459, -2.075, 19.633], [-9.722, -7.976, 19.652], [-7.472, -6.177, 19.713], [-1.21, -0.282, 19.694], [-5.4, -0.266, 19.643], [-3.307, -6.177, 19.623], [-11.498, -10.286, 19.712], [-5.24, -4.369, 19.718], [-5.146, -7.864, 20.042], [-7.238, -1.937, 20.035], [-1.287, -2.466, 20.9], [-7.548, -8.372, 20.923], [-7.589, -4.231, 21.034], [-5.523, -10.14, 21.055], [-9.496, -10.088, 21.106], [-3.201, -4.213, 21.106], [-3.278, -0.08, 21.283], [-9.56, -5.981, 21.27]]}, "structure_relaxed_in_r2scan": {"lattice_angstrom": [[-8.349, 0.0, 0.0], [-4.174, -11.807, 0.0], [-4.536, -2.711, 40.158]], "species": ["Al", "Al", "Al", "Cu", "Al", "Cu", "Al", "Al", "Al", "Al", "Al", "Al", "Cu", "Cu", "Cu", "Cu", "Cu", "Cu", "Cu", "Cu", "Al", "Al", "Al", "Al", "Cu", "Al", "Al", "Al", "In", "In", "In", "P", "P", "P", "P", "P", "P", "P", "In", "P", "In", "In", "In", "In", "In", "P", "In", "P", "P", "In", "P", "P", "P", "P", "P", "In", "In", "In", "In", "In", "In", "In", "In", "P", "P", "P", "P", "In", "In", "In", "In", "P", "P", "P", "P", "In", "In", "In", "In", "P", "P", "P", "P", "In", "In", "In", "In", "P", "P", "P", "P", "In", "In", "In", "In", "P", "P", "P", "P", "In", "In", "In", "In", "P", "P", "P", "P", "In", "In", "P", "In", "In", "P", "P", "P", "In", "P", "In", "P", "P", "P", "In", "In", "In", "In", "P", "P", "In", "In", "P", "P", "Cu", "P", "Al", "Al", "Al", "Al", "Al", "Al", "Cu", "Cu", "Al", "Al", "Al", "Al", "Cu", "Cu", "Cu", "Cu", "Cu", "Cu", "Cu", "Cu", "Al", "Al", "Al", "Cu", "Al", "Cu", "Al", "Al", "Al", "Al", "Al", "Al", "Cu", "Cu", "Cu", "Cu", "Cu", "Cu", "Cu", "Cu", "Al", "Al", "Al", "Al", "Al", "Al", "Cu", "Cu", "Al", "Al", "Al", "Al", "Cu", "Cu", "Cu", "Cu", "Cu", "Cu", "Cu", "Cu"], "cartesian_positions_angstrom": [[-7.452, -3.8, -18.131], [-5.323, -9.712, -18.113], [-11.359, -11.387, -17.684], [-7.183, -11.338, -17.676], [-5.066, -5.44, -17.622], [-9.254, -5.42, -17.623], [-7.3, -7.203, -17.592], [-1.023, -1.384, -17.592], [-2.82, -3.616, -17.542], [-9.085, -9.522, -17.514], [-4.819, -1.269, -17.257], [-2.676, -7.13, -17.177], [-5.023, -7.751, -16.556], [-7.084, -1.96, -16.502], [-11.465, -9.414, -16.312], [-6.986, -9.295, -16.192], [-5.126, -11.128, -16.13], [-4.97, -3.562, -16.109], [-7.168, -5.114, -16.113], [-9.171, -3.426, -16.048], [-7.74, -11.508, -15.347], [-9.496, -5.717, -15.182], [-3.944, -5.718, -15.172], [-11.22, -11.46, -15.016], [-5.319, -1.421, -14.783], [-1.079, -1.356, -14.761], [-6.777, -7.141, -14.77], [-2.58, -3.643, -14.094], [-6.602, -3.753, -13.987], [-5.783, -9.76, -13.912], [-10.666, -8.952, -13.782], [-3.321, -1.356, -13.568], [-4.603, -7.309, -13.494], [-8.772, -7.25, -13.534], [-7.495, -1.315, -13.367], [-2.277, -4.334, -11.69], [-10.244, -10.247, -11.493], [-6.411, -4.457, -11.503], [-3.969, 0.025, -11.442], [-6.022, -10.367, -11.442], [-4.306, -5.887, -11.382], [-8.57, -5.841, -11.418], [-8.066, 0.018, -11.246], [-2.16, -2.961, -9.509], [-6.296, -2.959, -9.432], [-4.218, -1.467, -9.396], [-6.199, -8.785, -9.423], [-8.315, -7.341, -9.369], [-4.099, -7.371, -9.336], [-10.354, -8.843, -9.375], [-8.384, -1.532, -9.3], [-2.071, -4.394, -7.35], [-6.282, -10.304, -7.337], [-6.232, -4.417, -7.316], [-10.447, -10.336, -7.3], [-4.183, 0.004, -7.302], [-4.14, -5.88, -7.277], [-8.33, -5.873, -7.287], [-0.028, 0.017, -7.279], [-6.262, -2.952, -5.218], [-2.087, -2.952, -5.218], [-6.262, -8.855, -5.218], [-10.436, -8.855, -5.218], [-8.349, -7.38, -5.218], [-4.174, -7.38, -5.218], [-4.174, -1.476, -5.218], [-8.349, -1.476, -5.218], [-4.174, 0.0, -3.131], [0.0, 0.0, -3.131], [-4.174, -5.904, -3.131], [-8.349, -5.904, -3.131], [-6.262, -4.428, -3.131], [-2.087, -4.428, -3.131], [-6.262, -10.331, -3.131], [-10.436, -10.331, -3.131], [-6.262, -8.855, -1.044], [-10.436, -8.855, -1.044], [-2.087, -2.952, -1.044], [-6.262, -2.952, -1.044], [-4.174, -1.476, -1.044], [-8.349, -1.476, -1.044], [-4.174, -7.38, -1.044], [-8.349, -7.38, -1.044], [-4.174, -5.904, 1.044], [-8.349, -5.904, 1.044], [0.0, 0.0, 1.044], [-4.174, 0.0, 1.044], [-6.262, -10.331, 1.044], [-10.436, -10.331, 1.044], [-2.087, -4.428, 1.044], [-6.262, -4.428, 1.044], [-2.087, -2.952, 3.131], [-6.262, -2.952, 3.131], [-10.436, -8.855, 3.131], [-6.262, -8.855, 3.131], [-4.174, -7.38, 3.131], [-8.349, -7.38, 3.131], [-8.349, -1.476, 3.131], [-4.174, -1.476, 3.131], [0.0, 0.0, 5.218], [-4.174, 0.0, 5.218], [-8.349, -5.904, 5.218], [-4.174, -5.904, 5.218], [-2.087, -4.428, 5.218], [-6.262, -4.428, 5.218], [-10.436, -10.331, 5.218], [-6.262, -10.331, 5.218], [-2.08, -2.88, 7.255], [-6.244, -8.868, 7.268], [-8.354, -7.44, 7.238], [-6.269, -2.928, 7.309], [-10.464, -8.88, 7.31], [-4.18, -7.368, 7.326], [-8.341, -1.44, 7.341], [-4.18, -1.442, 7.358], [-8.407, -5.944, 9.27], [-2.098, -4.399, 9.286], [-4.195, -5.808, 9.369], [-6.212, -10.338, 9.332], [-10.435, -10.408, 9.362], [-6.335, -4.419, 9.39], [-4.116, 0.002, 9.509], [-8.331, -0.079, 9.544], [-6.232, -8.623, 11.217], [-10.598, -8.963, 11.416], [-8.475, -7.376, 11.391], [-4.12, -7.147, 11.528], [-6.2, -3.105, 11.581], [-1.509, -3.627, 11.622], [-8.376, -1.542, 11.7], [-4.352, -1.309, 11.75], [-9.157, -5.85, 12.951], [-5.467, -10.259, 13.045], [-3.347, -6.244, 13.655], [-5.343, -0.324, 13.684], [-3.255, -2.208, 13.811], [-9.453, -8.172, 13.945], [-0.98, -0.693, 13.914], [-11.566, -9.955, 13.929], [-7.308, -2.208, 13.929], [-5.124, -8.187, 14.106], [-5.689, -4.197, 14.079], [-7.241, -6.682, 14.308], [-9.324, -3.806, 14.358], [-7.199, -9.561, 14.535], [-3.389, -4.268, 15.207], [-9.412, -10.276, 15.304], [-3.309, -0.274, 15.348], [-9.588, -6.156, 15.356], [-7.25, -0.222, 15.4], [-5.159, -6.156, 15.478], [-5.238, -2.054, 15.516], [-3.132, -7.927, 15.575], [-7.668, -2.524, 16.357], [-5.568, -8.381, 16.547], [-1.274, -0.097, 16.758], [-9.595, -4.142, 16.799], [-11.564, -10.106, 16.825], [-7.34, -10.124, 16.897], [-5.391, -4.198, 16.854], [-7.674, -5.977, 16.948], [-3.136, -2.353, 16.893], [-9.349, -8.285, 16.895], [-3.024, -5.866, 17.175], [-9.204, -11.808, 17.23], [-7.45, -0.478, 18.039], [-5.399, -6.364, 18.09], [-5.456, -2.252, 18.194], [-3.359, -8.167, 18.194], [-7.372, -8.114, 18.366], [-1.076, -2.196, 18.283], [-5.318, -9.906, 18.463], [-7.444, -3.952, 18.429], [-9.81, -4.505, 19.249], [-7.696, -10.406, 19.308], [-3.45, -2.074, 19.659], [-9.702, -7.961, 19.664], [-7.468, -6.17, 19.711], [-1.188, -0.274, 19.696], [-5.381, -0.267, 19.656], [-3.294, -6.168, 19.625], [-11.494, -10.271, 19.718], [-5.239, -4.356, 19.707], [-5.148, -7.857, 20.048], [-7.224, -1.951, 20.038], [-1.253, -2.471, 20.92], [-7.507, -8.385, 20.944], [-7.553, -4.242, 21.066], [-5.474, -10.135, 21.072], [-9.474, -10.085, 21.106], [-3.196, -4.21, 21.118], [-3.273, -0.052, 21.294], [-9.562, -5.968, 21.285]]}}, {"contact_face": "(31-1)", "contact_strains_percent": [4.9, -2.2], "area_angstrom2": 98.6, "formula": "Al51Cu47In52P53", "electron_barrier_eV": 0.3, "hole_barrier_eV": 1.04, "interface_energy_J_per_m2": 1.04, "rough_electron_barriers_at_the_semiconductors_upper_and_lower_faces_from_the_field_in_its_middle_eV": [0.21, 0.38], "k_mesh": [4, 2, 1], "largest_force_eV_per_angstrom": 0.054, "relaxation_settled": true, "thickest_mixed_layer_angstrom": 0.0, "contact_atoms": 98, "contact_atoms_over_3.6_angstrom_from_the_semiconductors": 70, "structure_from_the_learned_potential": {"lattice_angstrom": [[-8.349, 0.0, 0.0], [-4.174, -11.807, 0.0], [-0.216, -1.024, 41.635]], "species": ["Cu", "Cu", "Cu", "Cu", "Al", "Al", "Al", "Al", "Cu", "Cu", "Al", "Cu", "Al", "Cu", "Cu", "Cu", "Al", "Al", "Al", "Al", "Cu", "Cu", "Cu", "Cu", "Al", "Al", "Al", "Al", "P", "In", "P", "In", "In", "In", "P", "P", "P", "P", "P", "In", "P", "P", "In", "In", "In", "P", "In", "In", "In", "In", "P", "P", "P", "P", "In", "P", "P", "P", "In", "In", "In", "In", "In", "In", "In", "P", "P", "P", "P", "In", "In", "In", "In", "P", "P", "P", "P", "In", "In", "In", "In", "P", "P", "P", "P", "In", "In", "In", "In", "P", "P", "P", "P", "In", "In", "In", "In", "P", "P", "P", "P", "In", "In", "In", "In", "P", "P", "P", "P", "P", "P", "In", "P", "In", "In", "P", "In", "In", "In", "P", "In", "In", "P", "P", "P", "P", "P", "P", "In", "P", "In", "In", "In", "Al", "Cu", "Al", "Al", "Cu", "Cu", "Al", "Cu", "Cu", "Al", "Cu", "Cu", "Al", "Al", "Al", "Al", "Al", "Al", "Cu", "Cu", "Cu", "Al", "Al", "Cu", "Cu", "Cu", "Al", "Al", "Al", "Al", "Cu", "Cu", "Cu", "Cu", "Al", "Al", "Al", "Al", "Cu", "Cu", "Al", "Al", "Cu", "Cu", "Cu", "Cu", "Al", "Al", "Al", "Al", "Cu", "Cu", "Cu", "Cu", "Al", "Al", "Al", "Al", "Cu", "Cu", "Al", "Al", "Cu", "Cu", "Cu", "Cu", "Al", "Al", "Al", "Al"], "cartesian_positions_angstrom": [[-8.791, -8.538, -18.807], [-6.807, -2.654, -18.792], [-2.756, -2.77, -18.787], [-4.819, -8.713, -18.77], [-10.801, -9.963, -18.463], [-8.878, -4.053, -18.458], [-7.028, -10.431, -18.455], [-5.022, -4.515, -18.443], [-4.603, -11.082, -17.696], [-2.665, -5.225, -17.677], [-8.821, -6.655, -17.331], [-4.704, -6.733, -17.266], [-6.76, -0.804, -17.233], [-2.55, -0.797, -17.228], [-4.798, -2.307, -17.121], [-6.782, -8.214, -17.13], [-7.006, -3.472, -16.449], [-8.935, -9.326, -16.361], [-2.597, -3.127, -16.314], [-4.505, -9.002, -16.207], [-10.978, -10.626, -15.995], [-6.674, -10.435, -15.964], [-4.783, -4.483, -15.939], [-9.103, -4.716, -15.929], [-6.646, -6.052, -15.695], [-4.444, -0.218, -15.61], [-0.69, -0.255, -15.444], [-3.503, -6.411, -15.168], [-9.565, -7.271, -15.029], [-6.086, -3.02, -13.764], [-7.799, -6.94, -13.776], [-10.908, -9.391, -13.753], [-6.41, -9.171, -13.729], [-1.975, -3.054, -13.656], [-4.102, -1.423, -13.562], [-8.287, -1.467, -13.558], [-4.339, -7.571, -13.303], [-6.202, -4.332, -11.524], [-2.094, -4.447, -11.517], [-8.283, -5.792, -11.494], [-6.288, -10.367, -11.46], [-10.412, -10.372, -11.456], [-0.013, -0.027, -11.448], [-4.175, -0.054, -11.44], [-4.191, -5.909, -11.398], [-8.338, -7.349, -9.46], [-10.434, -8.822, -9.422], [-6.264, -8.847, -9.412], [-2.074, -2.968, -9.403], [-6.243, -2.928, -9.387], [-8.344, -1.488, -9.368], [-4.15, -1.492, -9.349], [-4.18, -7.374, -9.328], [-10.424, -10.314, -7.33], [-8.345, -5.916, -7.319], [-6.259, -10.319, -7.316], [-6.268, -4.428, -7.314], [-2.077, -4.437, -7.31], [-8.344, 0.016, -7.297], [-4.167, 0.014, -7.291], [-4.176, -5.883, -7.27], [-6.262, -2.952, -5.218], [-2.087, -2.952, -5.218], [-6.262, -8.855, -5.218], [-10.436, -8.855, -5.218], [-8.349, -7.38, -5.218], [-4.174, -7.38, -5.218], [-4.174, -1.476, -5.218], [-8.349, -1.476, -5.218], [-4.174, 0.0, -3.131], [0.0, 0.0, -3.131], [-4.174, -5.904, -3.131], [-8.349, -5.904, -3.131], [-6.262, -4.428, -3.131], [-2.087, -4.428, -3.131], [-6.262, -10.331, -3.131], [-10.436, -10.331, -3.131], [-6.262, -8.855, -1.044], [-10.436, -8.855, -1.044], [-2.087, -2.952, -1.044], [-6.262, -2.952, -1.044], [-4.174, -1.476, -1.044], [-8.349, -1.476, -1.044], [-4.174, -7.38, -1.044], [-8.349, -7.38, -1.044], [-4.174, -5.904, 1.044], [-8.349, -5.904, 1.044], [0.0, 0.0, 1.044], [-4.174, 0.0, 1.044], [-6.262, -10.331, 1.044], [-10.436, -10.331, 1.044], [-2.087, -4.428, 1.044], [-6.262, -4.428, 1.044], [-2.087, -2.952, 3.131], [-6.262, -2.952, 3.131], [-10.436, -8.855, 3.131], [-6.262, -8.855, 3.131], [-4.174, -7.38, 3.131], [-8.349, -7.38, 3.131], [-8.349, -1.476, 3.131], [-4.174, -1.476, 3.131], [0.0, 0.0, 5.218], [-4.174, 0.0, 5.218], [-8.349, -5.904, 5.218], [-4.174, -5.904, 5.218], [-2.087, -4.428, 5.218], [-6.262, -4.428, 5.218], [-10.436, -10.331, 5.218], [-6.262, -10.331, 5.218], [-8.395, -7.412, 7.28], [-4.216, -7.412, 7.289], [-6.222, -2.931, 7.285], [-8.322, -1.484, 7.304], [-10.478, -8.874, 7.312], [-2.065, -2.956, 7.317], [-4.133, -1.466, 7.33], [-6.306, -8.882, 7.336], [-8.369, -5.89, 9.307], [-4.134, -5.927, 9.345], [-6.261, -4.451, 9.328], [-4.211, -11.795, 9.358], [-4.189, 0.001, 9.424], [-10.438, -10.339, 9.426], [-2.103, -4.384, 9.445], [-6.27, -10.297, 9.492], [-7.947, -7.354, 11.396], [-3.743, -7.406, 11.428], [-8.766, -1.49, 11.457], [-6.596, -3.17, 11.529], [-4.608, -1.496, 11.538], [-10.045, -9.124, 11.677], [-5.827, -8.963, 11.717], [-2.535, -3.115, 11.71], [-7.334, -5.549, 12.857], [-9.364, -11.509, 12.95], [-2.978, -5.772, 12.96], [-5.16, -11.589, 12.991], [-7.355, -1.228, 13.407], [-9.209, -7.08, 13.446], [-4.851, -1.813, 14.046], [-9.271, -9.505, 14.298], [-7.096, -3.601, 14.295], [-6.933, -7.751, 14.261], [-3.121, -3.773, 14.297], [-5.277, -9.631, 14.321], [-3.144, -8.26, 14.329], [-1.056, -2.401, 14.427], [-7.476, -11.244, 14.632], [-5.293, -5.392, 14.638], [-11.234, -10.95, 14.687], [-9.141, -5.032, 14.814], [-0.916, -0.14, 15.437], [-2.991, -6.052, 15.467], [-3.063, -1.689, 15.749], [-7.128, -1.72, 15.812], [-9.227, -7.653, 15.843], [-5.054, -7.621, 15.824], [-5.099, -3.284, 16.055], [-7.187, -9.22, 16.164], [-4.772, -9.816, 16.864], [-2.69, -3.879, 16.852], [-7.286, -4.33, 16.882], [-9.414, -10.235, 16.874], [-7.073, -11.515, 17.194], [-4.978, -5.596, 17.194], [-9.322, -5.738, 17.241], [-11.418, -11.638, 17.22], [-4.894, -1.124, 17.522], [-6.963, -7.033, 17.513], [-3.216, -7.442, 17.531], [-1.161, -1.535, 17.499], [-7.094, -2.165, 18.284], [-9.159, -8.074, 18.301], [-7.109, -9.635, 18.637], [-5.037, -3.711, 18.612], [-9.216, -3.71, 18.617], [-11.292, -9.626, 18.634], [-2.989, -5.259, 18.938], [-5.063, -11.176, 18.946], [-6.828, 0.004, 19.734], [-8.94, -5.886, 19.732], [-5.187, -6.305, 19.723], [-3.085, -0.419, 19.717], [-0.752, -1.695, 20.011], [-2.836, -7.595, 20.022], [-7.196, -7.724, 20.03], [-5.108, -1.825, 20.038], [-2.765, -3.115, 20.341], [-4.835, -9.018, 20.345], [-9.448, -9.427, 20.363], [-7.371, -3.52, 20.355], [-4.975, -4.143, 21.136], [-7.02, -10.065, 21.122], [-4.962, -11.619, 21.44], [-2.941, -5.716, 21.453], [-7.106, -5.707, 21.465], [-9.138, -11.607, 21.458], [-9.209, -7.243, 21.799], [-7.102, -1.355, 21.832], [-4.654, -1.945, 22.549], [-6.725, -7.879, 22.504], [-3.033, -8.323, 22.545], [-0.964, -2.394, 22.544]]}, "structure_relaxed_in_r2scan": {"lattice_angstrom": [[-8.349, 0.0, 0.0], [-4.174, -11.807, 0.0], [-0.216, -1.041, 41.65]], "species": ["Cu", "Cu", "Cu", "Cu", "Al", "Al", "Al", "Al", "Cu", "Cu", "Al", "Cu", "Al", "Cu", "Cu", "Cu", "Al", "Al", "Al", "Al", "Cu", "Cu", "Cu", "Cu", "Al", "Al", "Al", "Al", "P", "In", "P", "In", "In", "In", "P", "P", "P", "P", "P", "In", "P", "P", "In", "In", "In", "P", "In", "In", "In", "In", "P", "P", "P", "P", "In", "P", "P", "P", "In", "In", "In", "In", "In", "In", "In", "P", "P", "P", "P", "In", "In", "In", "In", "P", "P", "P", "P", "In", "In", "In", "In", "P", "P", "P", "P", "In", "In", "In", "In", "P", "P", "P", "P", "In", "In", "In", "In", "P", "P", "P", "P", "In", "In", "In", "In", "P", "P", "P", "P", "P", "P", "In", "P", "In", "In", "P", "In", "In", "In", "P", "In", "In", "P", "P", "P", "P", "P", "P", "In", "P", "In", "In", "In", "Al", "Cu", "Al", "Al", "Cu", "Cu", "Al", "Cu", "Cu", "Al", "Cu", "Cu", "Al", "Al", "Al", "Al", "Al", "Al", "Cu", "Cu", "Cu", "Al", "Al", "Cu", "Cu", "Cu", "Al", "Al", "Al", "Al", "Cu", "Cu", "Cu", "Cu", "Al", "Al", "Al", "Al", "Cu", "Cu", "Al", "Al", "Cu", "Cu", "Cu", "Cu", "Al", "Al", "Al", "Al", "Cu", "Cu", "Cu", "Cu", "Al", "Al", "Al", "Al", "Cu", "Cu", "Al", "Al", "Cu", "Cu", "Cu", "Cu", "Al", "Al", "Al", "Al"], "cartesian_positions_angstrom": [[-8.789, -8.552, -18.828], [-6.829, -2.652, -18.787], [-2.769, -2.776, -18.787], [-4.824, -8.717, -18.807], [-10.809, -9.953, -18.436], [-8.903, -4.044, -18.449], [-7.038, -10.447, -18.46], [-5.035, -4.515, -18.45], [-4.631, -11.108, -17.723], [-2.686, -5.246, -17.688], [-8.846, -6.664, -17.357], [-4.71, -6.734, -17.304], [-6.749, -0.802, -17.242], [-2.548, -0.798, -17.241], [-4.778, -2.302, -17.131], [-6.782, -8.218, -17.182], [-6.956, -3.484, -16.428], [-8.926, -9.34, -16.365], [-2.611, -3.152, -16.315], [-4.518, -9.013, -16.256], [-10.983, -10.622, -16.008], [-6.677, -10.427, -15.98], [-4.742, -4.516, -15.995], [-9.084, -4.7, -15.968], [-6.647, -6.068, -15.735], [-4.442, -0.202, -15.618], [-0.634, -0.159, -15.42], [-3.496, -6.463, -15.211], [-9.536, -7.27, -15.071], [-6.149, -2.979, -13.748], [-7.772, -6.972, -13.795], [-10.923, -9.428, -13.757], [-6.386, -9.185, -13.718], [-2.016, -2.996, -13.664], [-4.148, -1.402, -13.56], [-8.33, -1.435, -13.534], [-4.322, -7.582, -13.321], [-6.213, -4.336, -11.529], [-2.102, -4.453, -11.55], [-8.287, -5.801, -11.52], [-6.294, -10.363, -11.44], [-10.414, -10.357, -11.44], [-0.012, -0.005, -11.428], [-4.181, -0.047, -11.434], [-4.204, -5.917, -11.408], [-8.343, -7.339, -9.457], [-10.434, -8.811, -9.413], [-6.272, -8.838, -9.404], [-2.076, -2.983, -9.423], [-6.243, -2.935, -9.394], [-8.349, -1.495, -9.365], [-4.15, -1.498, -9.349], [-4.186, -7.37, -9.327], [-10.427, -10.314, -7.324], [-8.346, -5.912, -7.322], [-6.26, -10.317, -7.31], [-6.268, -4.425, -7.309], [-2.078, -4.431, -7.31], [-8.345, 0.013, -7.302], [-4.166, 0.012, -7.296], [-4.175, -5.88, -7.274], [-6.262, -2.952, -5.218], [-2.087, -2.952, -5.218], [-6.262, -8.855, -5.218], [-10.436, -8.855, -5.218], [-8.349, -7.38, -5.218], [-4.174, -7.38, -5.218], [-4.174, -1.476, -5.218], [-8.349, -1.476, -5.218], [-4.174, 0.0, -3.131], [0.0, 0.0, -3.131], [-4.174, -5.904, -3.131], [-8.349, -5.904, -3.131], [-6.262, -4.428, -3.131], [-2.087, -4.428, -3.131], [-6.262, -10.331, -3.131], [-10.436, -10.331, -3.131], [-6.262, -8.855, -1.044], [-10.436, -8.855, -1.044], [-2.087, -2.952, -1.044], [-6.262, -2.952, -1.044], [-4.174, -1.476, -1.044], [-8.349, -1.476, -1.044], [-4.174, -7.38, -1.044], [-8.349, -7.38, -1.044], [-4.174, -5.904, 1.044], [-8.349, -5.904, 1.044], [0.0, 0.0, 1.044], [-4.174, 0.0, 1.044], [-6.262, -10.331, 1.044], [-10.436, -10.331, 1.044], [-2.087, -4.428, 1.044], [-6.262, -4.428, 1.044], [-2.087, -2.952, 3.131], [-6.262, -2.952, 3.131], [-10.436, -8.855, 3.131], [-6.262, -8.855, 3.131], [-4.174, -7.38, 3.131], [-8.349, -7.38, 3.131], [-8.349, -1.476, 3.131], [-4.174, -1.476, 3.131], [0.0, 0.0, 5.218], [-4.174, 0.0, 5.218], [-8.349, -5.904, 5.218], [-4.174, -5.904, 5.218], [-2.087, -4.428, 5.218], [-6.262, -4.428, 5.218], [-10.436, -10.331, 5.218], [-6.262, -10.331, 5.218], [-8.392, -7.4, 7.275], [-4.213, -7.402, 7.276], [-6.226, -2.933, 7.301], [-8.327, -1.479, 7.297], [-10.475, -8.869, 7.317], [-2.068, -2.951, 7.315], [-4.139, -1.465, 7.307], [-6.301, -8.873, 7.336], [-8.398, -5.875, 9.3], [-4.15, -5.921, 9.336], [-6.287, -4.443, 9.36], [-4.202, -11.781, 9.348], [-4.174, 0.012, 9.388], [-10.425, -10.33, 9.418], [-2.129, -4.368, 9.443], [-6.255, -10.281, 9.486], [-7.948, -7.299, 11.389], [-3.74, -7.394, 11.396], [-8.767, -1.438, 11.464], [-6.563, -3.115, 11.55], [-4.572, -1.43, 11.507], [-10.024, -9.137, 11.698], [-5.837, -8.926, 11.712], [-2.532, -3.093, 11.708], [-7.346, -5.571, 12.908], [-9.366, -11.537, 12.991], [-3.009, -5.803, 12.977], [-5.113, -11.561, 13.002], [-7.326, -1.234, 13.412], [-9.222, -7.085, 13.46], [-4.853, -1.865, 14.04], [-9.252, -9.517, 14.335], [-7.075, -3.601, 14.283], [-6.947, -7.769, 14.291], [-3.114, -3.773, 14.289], [-5.261, -9.609, 14.314], [-3.115, -8.284, 14.366], [-1.06, -2.39, 14.455], [-7.479, -11.264, 14.649], [-5.284, -5.386, 14.661], [-11.231, -10.949, 14.701], [-9.143, -5.019, 14.815], [-0.939, -0.134, 15.458], [-2.98, -6.062, 15.486], [-3.084, -1.706, 15.773], [-7.112, -1.719, 15.809], [-9.203, -7.662, 15.856], [-5.051, -7.625, 15.84], [-5.083, -3.293, 16.065], [-7.162, -9.242, 16.17], [-4.776, -9.822, 16.891], [-2.704, -3.901, 16.862], [-7.266, -4.355, 16.885], [-9.41, -10.242, 16.884], [-7.072, -11.532, 17.209], [-4.966, -5.613, 17.22], [-9.304, -5.747, 17.233], [-11.412, -11.647, 17.217], [-4.909, -1.134, 17.536], [-6.968, -7.056, 17.53], [-3.216, -7.446, 17.548], [-1.165, -1.545, 17.502], [-7.127, -2.189, 18.286], [-9.182, -8.094, 18.317], [-7.108, -9.652, 18.648], [-5.05, -3.726, 18.622], [-9.224, -3.72, 18.608], [-11.289, -9.633, 18.637], [-2.967, -5.265, 18.936], [-5.039, -11.191, 18.944], [-6.835, -0.014, 19.724], [-8.935, -5.902, 19.719], [-5.181, -6.314, 19.728], [-3.086, -0.429, 19.715], [-0.764, -1.721, 20.021], [-2.844, -7.618, 20.046], [-7.193, -7.746, 20.033], [-5.109, -1.846, 20.044], [-2.784, -3.128, 20.358], [-4.856, -9.024, 20.339], [-9.438, -9.434, 20.371], [-7.376, -3.535, 20.355], [-5.02, -4.16, 21.173], [-7.044, -10.094, 21.157], [-4.972, -11.64, 21.435], [-2.946, -5.726, 21.452], [-7.11, -5.719, 21.458], [-9.155, -11.626, 21.451], [-9.193, -7.235, 21.786], [-7.098, -1.356, 21.825], [-4.671, -1.963, 22.55], [-6.744, -7.896, 22.494], [-3.024, -8.347, 22.534], [-0.98, -2.417, 22.524]]}}], "notes_on_the_results": {"notes": ["at electron barriers under 0.09 eV the Fermi level is inside r²SCAN's own conduction band, whose electrons may hold the barrier up", "the search could add or remove atoms at the chemical potentials given, as if from a reservoir, and the interface energy includes what that gained; had the two crystals been their only source, with pure elements left over, the same cells would give 1.15 J/m², or less if those elements reacted in turn"]}, "run_times": ["structure search with the learned potential PET-MAD, 8 runs (136 to 229 atoms): 721 to 1,382 s each on 16 vCPUs (AMD EPYC).", "r²SCAN relaxation in our DFT code, 4 runs (193 to 222 atoms): 226 to 407 s each on 16 vCPUs (AMD EPYC).", "r²SCAN single point in our DFT code (204 atoms): 210 s on 60 vCPUs (AMD EPYC).", "r²SCAN single point in our DFT code, 2 runs (203 to 222 atoms): 131 to 252 s each on 60 vCPUs (AMD EPYC, Intel Xeon).", "r²SCAN single point in our DFT code (193 atoms): 176 s on 16 vCPUs (AMD EPYC)."]}